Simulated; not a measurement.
{"formula": "CuV2S4", "space_group": "F-43m", "property": "band gap", "method": {"name": "HSE06, without phonons or spin–orbit coupling", "program": "dft", "known_error": "In our tests HSE06 left no gap in two magnets that are measured to have one of about 1 eV or more."}, "notes": ["The calculation keeps the crystal's symmetry, so it could miss a gap that needs orbitals or charges to order, or atoms to pair.", "The remaining notes are on the crystal's structure and ground state.", "r²SCAN can choose the wrong magnetic order, or give one to a crystal that really has none."], "caution": "Some of these results are doubtful; see the notes after them.", "values": {"band_gap_eV": 0.0}, "measured": ["Measured on CuV2S4 (spinel, Fd-3m): band gap 0 eV (a metal, no gap)."], "structure": {"cell": {"a": 9.845}, "sites": [["Cu", "4a", 0, 0, 0], ["Cu", "4c", 0.25, 0.25, 0.25], ["V", "16e", 0.618, 0.618, 0.618], ["S", "16e", 0.3785, 0.3785, 0.3785], ["S", "16e", 0.8667, 0.8667, 0.8667]], "relaxed_in": "r²SCAN", "starting_structure": "a calculated one from the Materials Project"}, "ground_state": {"method": "r²SCAN", "program": "dft", "energy_above_hull_meV_per_atom": 13, "band_gap_eV": 0.09, "magnetic_order": "ferromagnetic"}, "notes_on_the_results": {"notes": ["It isn't counted as a half-metal in HSE06: the minority spin has a gap of 1.11 eV, but the Fermi level lies at or beyond its lower edge.", "HSE06's state is the lower of two that were found with the d or f orbitals filled differently, by 1 meV per atom.", "The remaining notes are on the crystal's structure and ground state.", "The V ions lie on a symmetry axis and, by a rough count from the net moment, may have their d level partly filled, and no run started from a Jahn–Teller distortion that alternates from ion to ion. So r²SCAN could have missed a gap that needs such a distortion, or an order of the orbitals or charges.", "Calculated moments can open a gap as narrow as this crystal's in one that is really a metal, as r²SCAN's do in TaSe₂, though a real gap may also be wider."]}, "run_times": {"this_property": ["HSE06 single point with band energies, 2 runs (14 atoms, 3×3×3 k-mesh, bands at 3 k-points, spin-polarised): 34 to 80 s each on 16 vCPUs (AMD EPYC).", "PBEsol+U single point (14 atoms, 16 k-points, spin-polarised): 8 s on 4 vCPUs (AMD EPYC).", "PBEsol+U search for the lowest filling of the orbitals (14 atoms, 16 k-points, spin-polarised, light settings): 2.2 min on 4 vCPUs (AMD EPYC).", "PBEsol+U single point, 5 runs (14 atoms, 16 k-points, spin-polarised): 9 to 17 s each on 4 vCPUs (AMD EPYC), summing to 70 s.", "Together these used 45 vCPU-minutes."]}}